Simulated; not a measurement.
{"formula": "Pt8Al", "space_group": "I4/mmm", "property": "relaxed structure and formation energy", "method": {"name": "r²SCAN", "program": "our DFT code", "known_error": "On alloys and other crystals with few anions or none in our tests, it missed measured formation enthalpies by 0.05 eV per atom and volumes by 1.5% on average. Its competing phases and elements may have used one too. Put on one zero, their energies agreed within 0.13 meV per atom in nine of ten, but about one magnetic run in fifty ended in another state."}, "notes": ["A learned potential took the relaxation's first steps, and DFT finished it. No distortion of lower symmetry was looked for, except any that an order of spins or orbitals brings, so the crystal may be unstable against one.", "The values with spin–orbit coupling rest on a further run, with no atom moved. All the others leave it out. In our tests on six compounds, our DFT code and VASP differed by 0.01 eV per atom on average in the coupling's effect on the formation energy.", "The hull is built from a list of measured and predicted phases of these elements, in the same method. Most of those were relaxed by a learned potential and then loosely by DFT, which in a few left the potential's cell as it was.", "In our tests the cohesive energies of 22 transition metals missed by 0.4 eV per atom on average, and a compound carries its elements' errors in proportion.", "The states at the Fermi level are averaged over about 0.1 eV.", "A label such as Pt1 counts that element's sites, in the structure's order.", "The formation energy is relative to fcc Pt and fcc Al.", "Our list of phases has no other structure of this formula, so none was compared."], "structure": {"cell": {"a": 8.32, "c": 3.908}, "sites": [["Pt", "8h", 0.3378, 0.3378, 0], ["Pt", "8i", 0.3287, 0, 0], ["Al", "2a", 0, 0, 0]], "relaxed_in": "r²SCAN", "before_relaxation": {"source": "a calculated one from the Open Quantum Materials Database", "space_group": "I4/mmm", "cell": {"a": 8.384, "c": 3.94}, "sites": [["Pt", "8h", 0.3374, 0.3374, 0], ["Pt", "8i", 0.329, 0, 0], ["Al", "2a", 0, 0, 0]]}}, "values": {"formation_energy_eV_per_atom": -0.34, "energy_above_hull_meV_per_atom": 0, "cohesive_energy_eV_per_atom": 5.79, "band_gap_eV": 0.0, "states_at_fermi_level_per_eV_per_atom": 0.96, "unenhanced_sommerfeld_coefficient_mJ_per_K2_per_mol_of_atoms": 2.26, "density_g_per_cm3": 19.49, "volume_Å3_per_atom": 15.03, "magnetic_order": "none", "formation_energy_with_spin_orbit_eV_per_atom": -0.327, "band_gap_with_spin_orbit_eV": 0.0, "states_at_fermi_level_with_spin_orbit_per_eV_per_atom": 0.96, "dimensions_of_bonding": 3, "is_polar": false, "nearest_neighbours_Å": {"Pt–Pt": 2.7, "Pt–Al": 2.73}, "neighbours": {"Pt1": "10 Pt at 2.70 to 2.84 Å and 2 Al at 2.73 Å [cuboctahedron]", "Pt2": "1 Al at 2.73 Å and 11 Pt (4 at 2.75, 6 at 2.81 and 1 at 2.85 Å) [cuboctahedron]", "Al": "12 Pt at 2.73 Å [cuboctahedron]"}, "shortest_distances_of_other_pairs_Å": {"Al–Al": 3.91}, "lowest_mixture_of_other_formulas": [{"formula": "Pt", "share_of_atoms": 0.556}, {"formula": "Pt3Al", "space_group": "P4/mbm", "share_of_atoms": 0.444, "formation_energy_eV_per_atom": -0.736, "structure_is_from": "the Materials Project"}], "energy_above_that_mixture_meV_per_atom": -13}, "notes_on_the_results": {"notes": ["The relaxed crystal is itself among the listed phases, one from OQMD.", "No lower state came from starting with parallel or opposed spins."]}, "run_times": {"relaxation_and_ground_state": ["The learned potential PET-MAD, first guess at the structure, which DFT may not use (9 atoms): 14 s on 4 vCPUs (AMD EPYC).", "Our DFT code, r²SCAN single point, 12 runs: from 6 s (9 atoms, 320 k-points, light settings) to 38 s (9 atoms, 320 k-points, spin-polarised, light settings) on 4 vCPUs, summing to 3.5 min.", "Our DFT code, r²SCAN relaxation, 2 runs (9 atoms): 10 s (320 k-points, 6 steps) and 27 s (648 k-points, 4 steps) on 4 vCPUs.", "Our DFT code, r²SCAN single point with band energies (9 atoms, 320 k-points, bands at 159 k-points): 21 s on 4 vCPUs (Intel Xeon 6975P-C).", "Our DFT code, r²SCAN single point with density of states (9 atoms, 192 k-points, 1,536-point k-mesh for the density of states): 16 s on 4 vCPUs (Intel Xeon 6975P-C).", "Our DFT code, r²SCAN+SOC single point with density of states (9 atoms, 192 k-points, 1,536-point k-mesh for the density of states): 42 s on 4 vCPUs (AMD EPYC 9R45).", "Together these used 23 vCPU-minutes."]}}